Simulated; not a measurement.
{"formula": "CaAl12Si4O27", "space_group": "P-3", "property": "Seebeck coefficient against doping and temperature", "of": {"carriers": "electrons"}, "method": {"name": "Boltzmann equation at a constant relaxation time, on r²SCAN's bands with spin–orbit coupling", "program": "The DFT code and BoltzTraP2 26.3.1", "known_error": "In our only tests with gaps over 1 eV in r²SCAN, on three oxides and TiCoSb, whose gaps reach 2.2 eV, it fell short of all 14 measured coefficients, typically by a third. Our checks add no k-points between the lines that a note describes, so a value can occasionally be off by several times what they show, above all where many bands cross near an edge, as in a supercell."}, "notes": ["Each mass is that of one parabolic band with as many electrons and the same conductivity or Seebeck coefficient.", "The values without an axis are for grains of all orientations side by side.", "While one sign of carrier conducts, the coefficient depends on how the relaxation time changes with energy, and not on its length. The second set of values has scattering in proportion to the density of states, which in doped crystals missed measurements by more, nearly always falling short, and sometimes had the wrong sign.", "The highest power factor is sought among the dopings of 10¹⁷ to 10²¹ per cm³ that give the coefficient the carriers' own sign, and leave the Fermi level within 0.5 eV of the gap.", "Doping only moves the Fermi level in the static crystal's bands, which is crude at 10²¹ per cm³. Phonon drag and polarons are left out, and whether the crystal can be so doped or so heated isn't calculated.", "The remaining notes are on the crystal's structure and ground state.", "The measured crystal that matches it was made under high pressure, and may be only metastable at normal pressure.", "The gap in r²SCAN is typically 20 to 30% too narrow, by our tests."], "caution": "Some of these results are doubtful; see the notes after them.", "structure": {"cell": {"a": 7.232, "c": 8.61}, "sites": [["Ca", "1a", 0, 0, 0], ["Al", "6g", 0.0501, 0.2568, 0.3535], ["Al", "6g", 0.0859, 0.4532, 0.8652], ["Si", "2d", "1/3", "2/3", 0.1413], ["Si", "2d", "1/3", "2/3", 0.5535], ["O", "1b", 0, 0, 0.5], ["O", "2d", "1/3", "2/3", 0.7507], ["O", "6g", 0.045, 0.2252, 0.7587], ["O", "6g", 0.1039, 0.4918, 0.2383], ["O", "6g", 0.1551, 0.6984, 0.0008], ["O", "6g", 0.1648, 0.744, 0.5079]], "relaxed_in": "r²SCAN", "starting_structure": "a measured one from the Crystallography Open Database"}, "values": {"net_doping_per_cm3": [1e+18, 1e+19, 1e+20, 1e+21], "seebeck_coefficient_microvolt_per_K": {"300 K": [-395, -204, -60, null], "600 K": [-480, -284, -109, -9], "900 K": [-531, -334, -150, -29]}, "seebeck_coefficient_with_scattering_by_density_of_states_microvolt_per_K": {"300 K": [-355, -167, -35, null], "600 K": [-435, -240, -68, 66], "900 K": [-482, -285, -101, 45]}, "seebeck_coefficient_by_axis_microvolt_per_K": {"a": {"300 K": [-397, -206, -59, null], "600 K": [-480, -284, -108, -4], "900 K": [-530, -332, -147, -25]}, "c": {"300 K": [-391, -200, -60, null], "600 K": [-478, -283, -112, -20], "900 K": [-534, -337, -156, -36]}}, "conductivity_over_relaxation_time_1e18_per_ohm_m_s": {"300 K": [0.061, 0.61, 5.8, null], "600 K": [0.059, 0.59, 5.5, 19], "900 K": [0.053, 0.52, 4.6, 16]}, "conductivity_over_relaxation_time_by_axis_1e18_per_ohm_m_s": {"a": {"300 K": [0.064, 0.64, 6.2, null], "600 K": [0.063, 0.63, 5.8, 18], "900 K": [0.056, 0.55, 4.9, 16]}, "c": {"300 K": [0.055, 0.55, 5.1, null], "600 K": [0.052, 0.52, 4.8, 20], "900 K": [0.047, 0.46, 4.2, 17]}}, "fermi_level_above_the_conduction_band_bottom_eV": {"300 K": [-0.05, 0.02, 0.16, null], "600 K": [-0.16, -0.04, 0.15, 0.47], "900 K": [-0.3, -0.11, 0.11, 0.42]}, "conductivity_mass_in_electron_masses": {"300 K": [0.46, 0.46, 0.48, null], "600 K": [0.48, 0.48, 0.51, 1.5], "900 K": [0.54, 0.54, 0.61, 1.7]}, "seebeck_mass_in_electron_masses": {"300 K": [0.47, 0.46, 0.44, null], "600 K": [0.45, 0.45, 0.43, null], "900 K": [0.45, 0.44, 0.44, 0.32]}, "highest_power_factor_over_relaxation_time_1e10_W_per_m_K2_s": {"300 K": 2.8, "600 K": 7.0, "900 K": 11}, "doping_at_that_power_factor_per_cm3": {"300 K": 2e+19, "600 K": 5e+19, "900 K": 8e+19}, "seebeck_coefficient_at_that_power_factor_microvolt_per_K": {"300 K": -139, "600 K": -150, "900 K": -164}, "gap_of_these_bands_eV": 6.44}, "ground_state": {"method": "r²SCAN", "program": "dft", "energy_above_hull_meV_per_atom": 27, "magnetic_order": "none"}, "notes_on_the_results": {"notes": ["The bands have a gap of 6.44 eV, against a gap of 6.45 eV without spin–orbit coupling.", "Within 0.3 eV of their bottom, the conduction bands have minima at Γ (one valley).", "The sums count the calculated bands' states within 1.2 eV of the band edges, with BoltzTraP2's limit on the Fermi function's argument (fd._FD_XMAX) set to 60. For the second set, our script finds the mean squared velocity at each energy in bins of 0.005 meV, on up to eight randomly shifted k-meshes.", "BoltzTraP2 interpolated the bands from 111 k-points that symmetry leaves distinct, and misses further points near the edges by about 5 meV. The crystal's lattice planes lie up to 8.6 Å apart, so each k-point near a band edge was put on a line of 20 across the zone, at right angles to those planes. As a check, the sums were repeated with lines of half as many, and with a Fourier series that is smoother from one line to the next, each time with other random shifts. That changes the given tables of Seebeck coefficients and conductivities by 2% or less, with a coefficient's size taken as at least 86 μV/K and at most 500. Any that it changes by over 5%, or doesn't give, is null, as is an axis's coefficient wherever its conductivity is. So is any mass or power factor that rests on one, or itself changes by over 10%, or whose best doping isn't settled. A Seebeck mass is also null where the coefficient is under 10 μV/K in size.", "A null Seebeck coefficient at one doping is where the Fermi level would lie over 0.5 eV beyond the gap, which wasn't calculated."]}, "run_times": {"this_property": ["r²SCAN+SOC single point with band energies, 2 runs (44 atoms, 24 k-points): 31 s (bands at 23 k-points) and 59 s (bands at 49 k-points) on 16 vCPUs (AMD EPYC).", "r²SCAN+SOC single point with band energies (44 atoms, 24 k-points, bands at 85 k-points): 87 s on 16 vCPUs (Intel Xeon).", "BoltzTraP2, band interpolation and Boltzmann transport, 3 runs (44 atoms, 20 bands): from 17 s to 19 s (both of those: 111 irreducible k-points) on 4 vCPUs (AMD EPYC), summing to 54 s.", "BoltzTraP2, band interpolation and search for valleys (44 atoms, 20 bands, 32 irreducible k-points): 2 s on 4 vCPUs (AMD EPYC).", "Together these used 51 vCPU-minutes."]}}